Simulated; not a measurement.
{"formula": "Al2SiTe", "space_group": "I-42d", "property": "point defect", "of": {"defect": "N on Te's site"}, "method": {"name": "r²SCAN+rVV10 supercell at one k-point, searched from several starting structures in PBEsol, corrected for its size, and set against HSE06's band edges", "program": "VASP 6.6.1, with our DFT code for the band edges and the permittivity, and pydefect 0.10.1 for the correction", "known_error": "Twenty-four acceptors' levels were 0.26 eV from measured ones on average, and mostly too deep; formation energies were 0.5 eV off for Schottky and Frenkel pairs, nearly all in halides, and a like calculation of neutral oxygen vacancies was 0.8 eV off."}, "notes": ["Charges from +1 to −1 were calculated, in a supercell of 48 atoms whose images lie 11.1 Å apart. There, at one mean-value k-point, away from Γ, VASP relaxed eight defect structures with PBEsol, and then, with r²SCAN+rVV10, the best at each charge that the defect held. A relaxation stops, often at its first step in the second functional, once it is predicted to gain under 4 meV more in the first or 8 meV in the second, and that gain is counted. One that runs out of steps may have up to 50 meV left. The size correction (after Kumagai and Oba) uses a static permittivity of 11.5 to 12.1 by axis.", "N₂ is taken as no richer than at 1000 K and 1 bar, and all else is at 0 K.", "Only the nearest neighbours are listed, so longer bonds may be left out.", "The remaining notes are on the crystal's structure and ground state.", "The gap in r²SCAN+rVV10 is typically 20 to 30% too narrow, by our tests.", "With spin–orbit coupling a gap in r²SCAN+rVV10 is usually too narrow, so it needn't be nearer the real one than the gap without."], "caution": "Some of these results are doubtful; see the notes after them.", "structure": {"cell": {"a": 5.941, "c": 11.883}, "sites": [["Al", "8d", 0.2047, 0.25, 0.125], ["Si", "4a", 0, 0, 0], ["Te", "4b", 0, 0, 0.5]], "relaxed_in": "r²SCAN+rVV10", "starting_structure": "a calculated one from the Alexandria database"}, "values": {"host_band_gap_eV": 1.58, "stable_charges": [0, -1], "transition_levels": [{"charges": "0/-1", "above_valence_band_eV": 0.04, "below_conduction_band_eV": 1.54, "kind": "shallow acceptor"}], "formation_energy_with_fermi_level_at_valence_band_top_eV": {"0": 3.88, "-1": 3.93}, "formation_energy_with_fermi_level_in_mid_gap_eV": 3.14, "growth_for_these_energies": {"favours_the_defect": "most", "chemical_potentials_from_elements_at_0_K_eV": {"N": -3.36, "Te": -0.88}, "in_equilibrium_with": ["the phases into which the crystal would decompose, in its place", "elemental Al", "solid Al₇Te₁₀ from the Materials Project", "solid AlN from the Materials Project"]}}, "ground_state": {"method": "r²SCAN+rVV10", "program": "our DFT code", "energy_above_hull_meV_per_atom": 41, "magnetic_order": "none"}, "notes_on_the_results": {"notes": ["Aligned by the mean electrostatic potential, HSE06's valence-band top lies 0.24 eV below r²SCAN+rVV10's, and its conduction-band bottom 0.11 eV above r²SCAN+rVV10's, whose gap is 1.22 eV with the supercell's settings. These values leave out spin–orbit coupling, which narrows the ground state's gap by 0.12 eV. Unless it is said below, a deep level stays put while those edges move, so its depth changes by that edge's shift.", "The level (0/−1) is shallow: no deeper state of its hole was found by a search that began in PBEsol, and a hydrogen-like model with a calculated band mass of 0.46 free-electron masses binds it by roughly 0.044 eV.", "At a charge of −1, it has 4 Al at 2.04 Å, where Te had 4 Al at 2.74 Å, and 4 Al atoms have moved 0.7 Å towards the defect's site.", "These energies put the crystal 41 meV per atom above its competing phases of other formulas, so it is taken as level with them, which narrows the chemical potentials' range or fixes them."]}, "run_times": {"this_property": ["Our DFT code, r²SCAN single point, 2 runs (8 atoms): 4 s (75 k-points) and 9 s (200 k-points) on 4 vCPUs.", "Our DFT code, r²SCAN single point with band energies, 3 runs (8 atoms, 75 k-points): from 5 s (bands at 6 k-points) to 8 s (bands at 22 k-points) on 4 vCPUs, summing to 20 s.", "Our DFT code, HSE06 single point with band energies (8 atoms, 75 k-points, bands at 3 k-points): 58 s on 16 vCPUs (AMD EPYC).", "Our DFT code, r²SCAN single point with band energies (8 atoms, 5×5×5 k-mesh, bands at 4 k-points): 7 s on 4 vCPUs (AMD EPYC).", "Our DFT code, r²SCAN DFPT Γ-point phonons, permittivity and Born charges with their ground state (8 atoms, 147 k-points, 8×8×8 k-mesh for the density and further k-points of its own for the field's response): 28 s on 16 vCPUs (AMD EPYC).", "pydefect, finite-size charge corrections, 7 runs: 2 to 3 s each on 4 vCPUs, summing to 17 s.", "Its runs, timed or not, include those on the perfect crystal, and any on an element, but not those behind its hull of competing phases."]}}